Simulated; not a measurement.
{"formula": "In4Sn", "space_group": "C2/m", "property": "optical response and colour of a metal", "method": {"name": "r²SCAN", "program": "dft", "known_error": "In our tests on 21 metals, its reflectance near 633 nm missed the measured one by 4 percentage points in the median, but by 19 to 28 in copper, TiN and AuAl₂, and in an earlier test by 38 in VN."}, "notes": ["The spectrum is that of independent particles, without local fields or spin–orbit coupling. The free electrons' damping isn't calculated, but taken as 0.1 eV. The transitions between bands are smeared by 0.1 eV, and their lifetimes, which would smooth peaks and dips, are left out.", "A reflectance is a flat surface's at normal incidence, and the colour is that of its mirror reflection in daylight. They and ε are means over polarisations. The film is free-standing and has that mean ε, and the sunlight is AM1.5G. The sphere is far smaller than the wavelength, and a value for a range is a mean over photon energy.", "The lowest plasmon is taken as the first energy at which ε₁ rises through zero with an ε₂ under 2, or under 5 if that zero is sharp. The strongest peak of energy loss can lie far higher. Over 8 eV ε₁ often grazes zero, so the plasmon can be many eV wide, and another zero could have counted. Its energy hasn't been tested against measurement.", "The remaining notes are on the crystal's structure and ground state.", "r²SCAN puts grey tin, the reference for Sn, about 0.1 eV per atom too far below white tin, the metal (against the real difference in Mehl et al., arXiv:2010.07168). So a metal's formation energy can be about 0.1 eV too high for each Sn atom, as our fit to measured intermetallics also finds, with a wide scatter. That changes its energy above the hull only where elemental Sn is a competing phase."], "values": {"unscreened_plasma_energy_of_free_electrons_eV": 9.23, "least_unscreened_plasma_energy_over_polarisations_eV": 8.7, "polarisation_of_plasmon_and_onset": "none, as they are those of the mean ε", "lowest_plasmon_eV": 11.6, "interband_onset_eV": null, "reflectance_percent": {"450 nm": 89, "550 nm": 89, "633 nm": 88, "650 nm": 88}, "permittivity_at_633_nm": {"ε1": -42, "ε2": 19}, "interband_ε2": {"0.5 eV": 176, "0.75 eV": 79, "1 eV": 54, "1.25 eV": 35, "1.5 eV": 36, "2 eV": 17, "3 eV": 5.0, "5 eV": 1.0}, "plasmonic_quality_−ε1/ε2_at_633_nm": 2.2, "colour_CIELAB": {"L*": 95, "a*": 0, "b*": 0, "C*": 0}, "sunlight_absorbed_by_an_opaque_piece_percent": 11, "daylight_through_a_10_nm_film_percent": 13, "width_of_hyperbolic_range_eV": 0.0, "absorption_of_a_small_sphere_in_water_um2_per_um3": {"400 to 700 nm": 3.8, "700 to 1350 nm": 1.1}, "mean_interband_ε2_from_800_to_2500_nm": 65}, "structure": {"cell": {"a": 5.67, "b": 3.421, "c": 13.698, "beta": 91.51}, "sites": [["In", "4i", 0.2123, 0, 0.6001], ["In", "4i", 0.4452, 0, 0.2011], ["Sn", "2a", 0, 0, 0]], "relaxed_in": "r²SCAN", "starting_structure": "a guess, made by putting other elements into another crystal's structure, and relaxing or resizing it with learned potentials"}, "ground_state": {"method": "r²SCAN", "program": "dft", "energy_above_hull_meV_per_atom": 62, "magnetic_order": "none"}, "notes_on_the_results": {"notes": ["The free electrons' plasma energy is 9.23 eV (9.6 along b, 9.3 at 41° from a and 8.7 at 39° from c). With the transitions between bands, the lowest plasmon lies at 11.60 eV, where the mean ε₁ rises through zero and ε₂, with the free electrons' part, is 0.09.", "The mean ε₂ of the transitions between bands is already over 1 at 0.3 eV, the lowest energy that is looked at, so no onset is given. A clear window, in which it stays under 1 just above the plasmon, is looked for only where the plasmon lies under 5 eV.", "At 633 nm, depending on the polarisation, the reflectance runs from 86 to 90%, a contrast of 5 points by the unrounded values.", "The absorption of a small sphere of it in water has no strong, clear peak between 0.5 and 5 eV, but rises to 64 μm² per μm³ by 5 eV. The sphere's plasmon needs ε₁ near −3.5 and a small ε₂."]}, "run_times": {"this_property": ["r²SCAN single point with independent-particle optics (5 atoms, 507 k-points, 37 empty bands): 21 min on 4 vCPUs (AMD EPYC)."]}}